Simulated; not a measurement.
{"step": "SiF3I* → SiF2I* + F*", "face": "CoSi₂(111)", "about": "Part of a network of reactions for the thermal atomic layer deposition of CoSi2 on itself. The slab was cut from the crystal at rev-vdW-DF2's lattice (a = 5.349 Å), and is 10.7 Å thick, with its lowest 50% of atoms held and Si outermost. In rev-vdW-DF2 it had the lowest surface energy of 18 endings of 9 low-index faces that aren't polar, each in its smallest cell, at chemical potentials midway between those of the film's equilibria with its two neighbouring solids. In rev-vdW-DF2's tests of this slab with Cl, CO and an adatom, a finer k-mesh than the energies' moved an energy of adsorption by up to 0.02 eV (1.6%), a wider cell (where the site was the same) by 0.01 eV (1.2%), and more held layers by 0.09 eV (7.5%), where the percentages are of those energies' mean size.", "method": "Plane-wave PAW DFT in our DFT code. rev-vdW-DF2 made the structures and vibrations, from starts that learned potentials proposed, and r²SCAN+rVV10, optB88-vdW and RPBE are single points on those structures. optB88-vdW is close kin to rev-vdW-DF2, so their agreement shows little, and RPBE has no dispersion, so it binds large fragments too weakly. A star marks what is adsorbed. Each fragment is alone in its cell on a clean face, where a film that grows is crowded and rough. Energies are electronic, with no zero-point energy unless they say so. The slab is Co36Si72, with its lowest 54 atoms held, in a cell of 1.12 nm² by 30 Å, with a dipole correction. Its k-mesh is 2×2 shifted for structures and 3×3 shifted for energies, which are extrapolated from a Gaussian smearing of 0.2 eV. Each energy had a search for lower electronic states. rev-vdW-DF2's also tested for a magnet, and the other methods have spin only where it found one. Wavenumbers are with the slab held still, so by the reduced mass the stretch of a bond to one of its atoms is too low, by up to about half where that atom is much the lighter. Reactants and products are each at their lowest found, and apart, from runs that aren't among those timed here. For a metal complex that any cycle doses, a whole silane, H2, O2, O3 and N2O, that is only among the forms in which it lands from the gas. Free molecules and solids were relaxed in rev-vdW-DF2 too, in cells and meshes of their own, and each method has one cutoff for them and the slab. Atoms count as bonded within 1.22 times the sum of their covalent radii plus 0.1 Å, and hollows of different stacking aren't told apart.", "search": "The learned potential PET-MAD began 36 scans and 80 guesses with the bonds half made, and refined the lowest. Another learned potential climbed from 32 copies of the lowest tops. DFT tried 3 of the lowest paths, and a lower one may exist. Moves between sites and conformers are taken to be faster than the step. One calculator jumped between all these structures, which is the likely cause of any warning on its trajectory's energy.", "known_errors": ["Against 15 barriers of small molecules on Ru, Rh, Ir and NiAl, derived from measurements (three are those of functionals that match molecular beams, one of them RPBE), the mean absolute error was 0.41 eV (46% of the mean size) in rev-vdW-DF2, 0.50 (55%) in r²SCAN+rVV10, 0.35 (39%) in optB88-vdW and 0.16 (18%) in RPBE. On average rev-vdW-DF2 put the 7 from the gas 0.56 eV (77%) too low, the 5 splittings on the surface 0.29 eV (31%) too low and the 3 recombinations 0.28 eV (22%) too high. In rev-vdW-DF2, 29 differences between them of over 0.2 eV (0.87 on average) were 58% off, and 86% had the right sign. So rev-vdW-DF2 missed our pass mark (0.2 eV and 25%, with differences under 50% off and 85% right in sign). RPBE met it. Trends between faces are barely tested. No measured case had a halogen, a precursor or a large ligand, or was on Mo or a silicide.", "A random 162 steps were searched again on PET-MAD alone, about three times as hard and from another seed. In rev-vdW-DF2 its top was over 0.1 eV lower (about 14% of a typical barrier) in 24, and that much higher in 11. Only 10 of the lower ones were converged saddles that lead to the products, and those were at most 0.5 eV lower.", "As a test of the program alone, VASP made r²SCAN+rVV10 single points on the same structures for 1099 steps of smaller fragments without spin. Its barriers differed from our DFT code's by a mean 0.004 eV (0.6% of their mean size), and by at most 0.03."], "outcome": "The top is a saddle that was converged on DFT's forces, with a negative curvature along its mode. DFT relaxations from its two sides gave the structures before and after it. Those could stop at 0.05 eV/Å, so either may be a shelf and no true minimum.", "top_above_the_reactants_eV": {"rev-vdW-DF2": 1.02, "r²SCAN+rVV10": 1.09, "optB88-vdW": 1.07, "RPBE": 1.34, "range": "0.32 eV, 28% of their mean size (0.07 eV without RPBE)"}, "top_above_the_free_molecule_eV": {"rev-vdW-DF2": 0.7, "r²SCAN+rVV10": 0.73, "optB88-vdW": 0.64, "RPBE": 1.5, "range": "0.86 eV, 96% of their mean size (0.09 eV without RPBE)", "signs": "agree"}, "reaction_energy_eV": {"rev-vdW-DF2": -0.55, "r²SCAN+rVV10": -0.66, "optB88-vdW": -0.47, "RPBE": -0.22, "range": "0.44 eV, 93% of their mean size (0.19 eV without RPBE)", "signs": "agree"}, "rates": {"about": "By transition-state theory, at kT/h over the highest in free energy of the top and the two sides, with no tunnelling, diffusion or count of equivalent paths. Where two fragments meet, a constant is per site, and is to be multiplied by both coverages. The adsorbate's atoms vibrate harmonically on a rigid slab, with imaginary modes and those under 50 cm⁻¹ raised to that, which understates the entropy of what is loosely bound.", "°C": [200, 300, 400], "forward": {"rev-vdW-DF2_zero_point_change_to_the_top_eV": -0.04, "rev-vdW-DF2_prefactor_over_the_top_at_300_°C_per_s": "1.1e+12", "log10_rate_constant_per_s": {"rev-vdW-DF2": [1.5, 3.3, 4.7], "r²SCAN+rVV10": [0.7, 2.7, 4.1], "optB88-vdW": [1.0, 3.0, 4.3], "RPBE": [-1.9, 0.5, 2.3], "range": [3.4, 2.8, 2.4], "range_without_RPBE": [0.8, 0.6, 0.6]}}, "backward": {"rev-vdW-DF2_zero_point_change_to_the_top_eV": 0.0, "rev-vdW-DF2_prefactor_over_the_top_at_300_°C_per_s": "3.5e+12", "log10_rate_constant_per_s": {"rev-vdW-DF2": [-4.2, -1.3, 0.8], "r²SCAN+rVV10": [-6.1, -2.9, -0.6], "optB88-vdW": [-3.8, -1.0, 1.0], "RPBE": [-4.0, -1.1, 0.9], "range": [2.3, 1.9, 1.6], "range_without_RPBE": [2.3, 1.9, 1.6]}}, "from_the_gas": {"about": "Of an ideal gas that is trapped at every collision, and then either leaves or takes this step, on 15 sites a nm².", "collisions_per_site_and_s_at_10_Pa": [5500.0, 5000.0, 4600.0], "log10_chance_per_collision": {"rev-vdW-DF2": [-11.9, -10.4, -9.3], "r²SCAN+rVV10": [-12.2, -10.7, -9.6], "optB88-vdW": [-11.3, -9.9, -8.9], "RPBE": [-20.4, -17.4, -15.3], "range": [9.1, 7.5, 6.4], "range_without_RPBE": [0.9, 0.8, 0.7]}}}, "in_rev-vdW-DF2": {"apart": {"SiF3I*": "no bond to the slab", "F*": "F to 1 Si", "SiF2I*": "Si to 1 Co and 1 Si"}, "along_the_path": {"before": {"eV_against_the_top_on_the_structures_mesh": -1.0, "parting_Si2–F4_Å": 1.58, "bonded": "no bond to the slab"}, "top": {"eV_against_the_top_on_the_structures_mesh": 0.0, "parting_Si2–F4_Å": 1.68, "bonded": "no bond to the slab"}, "after": {"eV_against_the_top_on_the_structures_mesh": -1.47, "parting_Si2–F4_Å": 3.05, "bonded": "Si to 1 Co and 2 Si; F to 1 Si; I to 1 Si"}}, "at_the_top": {"bonds_to_the_slab_Å": "none, and the nearest contact is 2.33 Å", "own_bonds_Å": {"F1–Si2": 1.63, "Si2–F3": 1.6, "Si2–F4": 1.68, "Si2–I5": 2.48}, "bader_charge_e": -0.33, "bader_charges_e": {"F1": -0.88, "Si2": 2.73, "F3": -0.84, "F4": -0.88, "I5": -0.46}, "work_function_eV": {"clean": 5.15, "with_it": 5.61}, "largest_move_of_a_slab_atom_Å": 0.07, "wavenumbers_cm-1": "127i 7 12 22 44 121 130 187 206 242 362 389 550 815 840", "structure_Å": "F1 0.00 0.00 2.20; Si2 1.43 -0.73 2.46; F3 0.90 -1.71 3.62; F4 2.74 -1.72 2.11; I5 2.69 1.20 3.37"}}, "notes": ["SiF3I* is taken as it lands from the gas, with no full bond from its Si to the slab. A form with one may be much lower, and may be the one in which it lands on another face.", "In RPBE the reactant lies above the free molecule at this structure, so that method's rates here mean little."], "run_times": ["a search for a fragment's poses with the learned potential PET-MAD (113 atoms): 933 s on 16 vCPUs (Intel Xeon).", "a search for a step's saddles with the learned potential PET-MAD (113 atoms): 5,198 s on 16 vCPUs (AMD EPYC).", "rev-vdW-DF2 search for a saddle and its ends in our DFT code, with the learned potential PET-MAD choosing the steps, 2 runs (113 atoms): 627 to 4,281 s each on 16 vCPUs (AMD EPYC).", "rev-vdW-DF2 relaxation of a slab in our DFT code (108 atoms): 32 s on 16 vCPUs (AMD EPYC).", "rev-vdW-DF2 single point on a slab in our DFT code, with a search for lower electronic states, 3 runs (108 to 113 atoms): 27 to 418 s each on 16 vCPUs (AMD EPYC).", "r²SCAN+rVV10 single point on a slab in our DFT code, with a search for lower electronic states, 2 runs (108 to 113 atoms): 159 to 179 s each on 16 vCPUs (AMD EPYC).", "optB88-vdW single point on a slab in our DFT code, with a search for lower electronic states, 2 runs (108 to 113 atoms): 43 to 54 s each on 16 vCPUs (AMD EPYC).", "RPBE single point on a slab in our DFT code, with a search for lower electronic states, 2 runs (108 to 113 atoms): 38 to 112 s each on 16 vCPUs (AMD EPYC, Intel Xeon).", "searches for saddles and their ends with a learned potential, and not DFT (113 atoms): 15 s on one shared H100.", "rev-vdW-DF2 force constants of an adsorbate by finite differences in our DFT code (113 atoms): 407 s on 16 vCPUs (AMD EPYC)."]}